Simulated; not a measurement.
{"formula": "Mg14NiMnO16", "space_group": "P4/mmm", "property": "lattice thermal conductivity", "of": {"temperature_K": 600}, "method": {"name": "the phonons' Boltzmann equation with three-phonon, four-phonon and isotope scattering but none by spins, and wave-like tunnelling between branches, on forces from r²SCAN+U", "program": "The DFT code, phono3py 4.13 and FourPhonon 1.3, with our own scripts for the force constants", "known_error": "In our test of r²SCAN near 300 K on 44 crystals that are bonded in three dimensions, it lay typically 13% above single crystals' measured values and 50% above polycrystals', and one in ten was off by a factor of 2. None of those was a metal or a magnet, or held hydrogen."}, "notes": ["The conductivity is a mean over directions, for the perfect lattice as it is at 0 K, whether or not that survives to this temperature.", "The force constants were fitted to the forces in 22 randomly displaced supercells, with Born charges found by perturbation theory with PBEsol+U, on the crystal as relaxed in that, with a U of 3.9 eV on Mn and 6.2 eV on Ni.", "The forces are those of the antiferromagnetic state that was calculated, at 0 K. Heat that the spins carry is left out, and so is their scattering of phonons. That scattering would lower the lattice's part, above all where the spins are disordered. In our test at 300 K, MnF₂, MnO and MnTe, and NiO and Fe₂O₃ with a U, came out at 0.7 to 1.4 times their measured conductivities, but Cr₂O₃ at 3.4 times.", "The strongest bonds set the cubic forces' share, which says little of a loosely held atom.", "The carriers' medians are weighted by the heat that each mode carries, and that of the free path needn't be the product of the other two. These medians follow whichever modes still carry the heat, so more scattering can raise them.", "Branches are counted from the lowest at each wavevector.", "The phonons' mesh has 225 wavevectors, and a listed mode's share of the heat is that of all its equivalent wavevectors together. The modes nearest Γ also stand for the longer waves that the mesh misses, so their shares, and those of the lowest frequencies, depend on the mesh.", "Tunnelling between branches is in the conductivity, and is left out of the shares of the heat and of the medians.", "This cell is nearly made up of copies of a smaller one, whose branches it folds together, so tunnelling's share isn't settled. In our test, on structures that a learned potential relaxed and with its forces, practically pure MgO, Si and AlN in cells of 16 to 64 atoms got 11 to 25% less conductivity than in their own cells, and up to 22% of it counted as tunnelling, against under 1%.", "The crystal is taken as perfectly ordered, and any mixing of its elements on one kind of site, as in a solid solution, would usually lower the conductivity, and greatly if their masses differ widely.", "An element's sites are numbered in the order in which the structure lists them.", "The heat capacity and the diffusivity too are the vibrations' alone.", "Wavevectors q are in the reciprocal axes of the conventional cell.", "The remaining notes are on the crystal's structure and ground state.", "In our tests on oxides, the gap in r²SCAN with a U missed measured ones by 0.5 eV on average, and was about as often too wide as too narrow.", "r²SCAN+U can choose the wrong magnetic order, or give one to a crystal that really has none."], "caution": "The crystal's structure or ground state is in some doubt; see the notes after the results.", "structure": {"cell": {"a": 8.443, "c": 4.223}, "sites": [["Mg", "2e", 0, 0.5, 0.5], ["Mg", "4k", 0.2483, 0.2483, 0.5], ["Mg", "4l", 0.2487, 0, 0], ["Mg", "4n", 0.2476, 0.5, 0], ["Ni", "1b", 0, 0, 0.5], ["Mn", "1d", 0.5, 0.5, 0.5], ["O", "1a", 0, 0, 0], ["O", "1c", 0.5, 0.5, 0], ["O", "2f", 0, 0.5, 0], ["O", "4j", 0.2499, 0.2499, 0], ["O", "4m", 0.2499, 0, 0.5], ["O", "4o", 0.2423, 0.5, 0.5]], "relaxed_in": "r²SCAN+U (U = 2.4 eV on Ni and 1.7 eV on Mn)", "starting_structure": "a calculated one from the Materials Project"}, "values": {"conductivity_W_per_m_K": 13, "conductivity_by_axis_W_per_m_K": {"a": 13, "b": 13, "c": 13}, "isotopically_pure_conductivity_W_per_m_K": 13, "conductivity_in_100_nm_grains_W_per_m_K": 7.8, "conductivity_by_axis_within_one_100_nm_grain_W_per_m_K": {"a": 7.6, "b": 7.6, "c": 8.2}, "frequency_below_which_heat_is_carried_in_100_nm_grains_cm-1": {"50%": 142, "90%": 375}, "percent_of_heat_by_the_lowest_three_branches_in_100_nm_grains": 51, "lattice_thermal_diffusivity_mm2_per_s": 3.2, "isochoric_heat_capacity_MJ_per_m3_K": 4.08, "heat_carriers": {"median_free_path_nm": 67, "median_speed_km_per_s": 5.8, "median_lifetime_ps": 12, "percent_of_heat_capacity_that_carries_half_the_heat": 0.26}, "frequency_below_which_heat_is_carried_cm-1": {"50%": 93, "90%": 322}, "percent_of_heat_by_frequency_cm-1": {"0 to 50": 20, "50 to 100": 31, "100 to 150": 22, "150 to 200": 6, "200 to 250": 3, "250 to 300": 4, "300 to 350": 6, "350 to 400": 2, "over 400": 5}, "percent_of_heat_by_branch": {"1": 20, "2": 42, "3": 10, "4": 4, "5": 2, "6": 1, "7 to 96": 22}, "modes_that_carry_the_most_heat": [{"branch": 2, "at": "q = (1/5, 0, 0)", "equivalent_wavevectors": 4, "frequency_cm-1": 48, "speed_km_per_s": 5.9, "lifetime_ps": 79, "percent_of_heat": 10.5}, {"branch": 1, "at": "q = (1/5, 0, 0)", "equivalent_wavevectors": 4, "frequency_cm-1": 48, "speed_km_per_s": 5.9, "lifetime_ps": 72, "percent_of_heat": 9.5}, {"branch": 2, "at": "q = (1/5, 0, 1/9)", "equivalent_wavevectors": 8, "frequency_cm-1": 71, "speed_km_per_s": 5.9, "lifetime_ps": 35, "percent_of_heat": 8.4}, {"branch": 2, "at": "q = (1/5, 1/5, 0)", "equivalent_wavevectors": 4, "frequency_cm-1": 67, "speed_km_per_s": 6.0, "lifetime_ps": 43, "percent_of_heat": 5.1}, {"branch": 1, "at": "q = (0, 0, 1/9)", "equivalent_wavevectors": 2, "frequency_cm-1": 53, "speed_km_per_s": 5.9, "lifetime_ps": 62, "percent_of_heat": 4.6}, {"branch": 2, "at": "q = (0, 0, 1/9)", "equivalent_wavevectors": 2, "frequency_cm-1": 53, "speed_km_per_s": 5.9, "lifetime_ps": 62, "percent_of_heat": 4.6}, {"branch": 2, "at": "q = (2/5, 1/5, 0)", "equivalent_wavevectors": 8, "frequency_cm-1": 104, "speed_km_per_s": 5.6, "lifetime_ps": 16, "percent_of_heat": 2.6}, {"branch": 3, "at": "q = (1/5, 0, 1/9)", "equivalent_wavevectors": 8, "frequency_cm-1": 108, "speed_km_per_s": 8.8, "lifetime_ps": 4.4, "percent_of_heat": 2.3}], "heat_capacity_weighted_anharmonic_linewidth_percent_of_frequency": 2.3, "cubic_forces_at_classical_thermal_displacements_percent_of_harmonic": 18, "four_phonon_percent_of_heat_carrying_phonons_scattering": 9, "tunnelling_percent_of_conductivity": null}, "ground_state": {"method": "r²SCAN+U", "program": "dft", "energy_above_hull_meV_per_atom": 9, "magnetic_order": "antiferromagnetic"}, "notes_on_the_results": {"notes": ["The conductivity would be 12% higher without four-phonon scattering, and unchanged in the relaxation-time approximation.", "Our own correction for the longest sound waves, which phono3py's mesh samples poorly, gives 18% of the conductivity.", "The grains' walls are taken to scatter every phonon. The conductivity in grains includes 1.7 W/(m K) of tunnelling, which was calculated again with the walls' scattering added to the modes' widths. The values by axis within one grain include tunnelling.", "Tunnelling isn't calculated again for the mean values without four-phonon scattering and with one isotope of each element, but is held at 1.7 W/(m K).", "By the fitted force constants, the lowest optical mode at Γ is 168 cm⁻¹, moving the atoms mostly along c, with 42% of its kinetic energy on Mn, 32% on Ni, 15% on O and 11% on Mg; and the lowest mode of the waves that double the cell, at X, is 113 cm⁻¹, moving the atoms mostly perpendicular to c, with 46% of its kinetic energy on Mg (19% on Mg3 and 13% on Mg2), 32% on O (13% on O5) and 22% on Ni. A mode can be low because its atoms are heavy, so these shares needn't show which atom is held most loosely.", "A separate calculation of its harmonic spectrum, by frozen waves, found no imaginary mode at its own wavevectors.", "The remaining notes are on the crystal's structure and ground state.", "The lowest calculated mixture of competing phases rests on the fitted energy of Ni, with which that metal's compounds are usually off by 0.1 eV for each of its atoms, and seldom by over 0.3. Alloys and other metal-rich compounds of Ni are left out in r²SCAN+U, and one of them might lower the mixture."]}, "run_times": {"this_property": ["Drawing of randomly displaced supercells: 6 s on 4 vCPUs (Intel Xeon).", "r²SCAN+U single point, 26 runs (spin-polarised): from 35 s (192 atoms, 2 k-points) to 3.5 min (320 atoms, 4 k-points) on 16 vCPUs (AMD EPYC), summing to 32 min.", "PBEsol+U single point, 2 runs (64 atoms, spin-polarised): 10 s (3×3×3 k-mesh) and 34 s (5×5×5 k-mesh) on 16 vCPUs (AMD EPYC).", "PBEsol+U relaxation (64 atoms, 3×3×3 k-mesh, spin-polarised, 5 steps): 19 s on 16 vCPUs (AMD EPYC).", "PBEsol+U single point with band energies, 3 runs (64 atoms, 5×5×5 k-mesh, spin-polarised): from 91 s to 96 s (both of those: bands at 63 k-points) on 16 vCPUs (AMD EPYC), summing to 4.7 min.", "PBEsol+U DFPT permittivity and Born charges with their ground state (64 atoms, 36 k-points, further k-points of its own for the field's response, spin-polarised): 2.0 min on 16 vCPUs (AMD EPYC).", "phono3py and FourPhonon, phonon Boltzmann transport with three-phonon scattering and randomly sampled four-phonon processes, after a fit of force constants to given forces (32 atoms, 225 three-phonon q-points): 4.3 min on 16 vCPUs (AMD EPYC).", "Together these used 12 vCPU-hours."]}}